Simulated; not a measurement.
{"formula": "RbNbB2O6", "space_group": "Pmn2_1", "property": "second-order optical susceptibility", "method": {"name": "r²SCAN perturbation theory to third order, for the electrons at low frequency with the ions held", "program": "The DFT code, with our own scripts for the figures over directions", "known_error": "In our tests on 17 crystals with gaps over 1.5 eV in r²SCAN, a main entry was typically 15% from the one measured with infrared light and at worst 3 times it, in NaNO₂, and small entries were far rougher."}, "notes": ["The response has local fields but no excitons, and keeps r²SCAN's own gap, which is about 3.8 eV on its k-mesh, though a mesh can miss the band edges.", "d is half of χ⁽²⁾, in Voigt's notation with x, y and z along a, b and c. Symmetry, and Kleinman's at low frequency, gives the entries that aren't listed, and all change sign in the inverted crystal.", "A powder's d is Kurtz and Perry's root mean square over orientations, which ignores phase matching. The largest d is a size, without its sign.", "Miller's ratio is the powder's d over the cube of the mean linear susceptibility.", "The remaining notes are on the crystal's structure and ground state.", "In a wide-gap oxide of Ti, V, Nb, Ta, Mo or W, the gap in r²SCAN is typically 0 to 15% below the measured edge of absorption, by our tests."], "structure": {"cell": {"a": 7.482, "b": 3.971, "c": 9.471}, "sites": [["Rb", "2a", 0, 0.0467, 0], ["Nb", "2a", 0, 0.3229, 0.3962], ["B", "4b", 0.1652, 0.5172, 0.6837], ["O", "2a", 0, 0.5483, 0.7515], ["O", "2a", 0, 0.8714, 0.3972], ["O", "4b", 0.1811, 0.3862, 0.5525], ["O", "4b", 0.1906, 0.368, 0.2555]], "relaxed_in": "r²SCAN", "starting_structure": "a calculated one from the Materials Cloud three-dimensional crystals database, as copied in the data set Massive Atomic Diversity"}, "values": {"powder_d_pm_per_V": 0.71, "largest_d_with_pump_and_harmonic_polarised_alike_pm_per_V": 1.09, "light_polarised_for_that_d": "at θ = 59° from z and φ = 0° from x", "d_pm_per_V": {"d31": -1.06, "d33": 0.9, "d32": -0.07}, "refractive_indices_for_light_polarised": {"along a": 1.777, "along b": 1.755, "along c": 1.802}, "miller_ratio_pm_per_V": 0.07}, "measured": ["Measured on RbNb(BO3)2 (phase not stated): refractive index 1.757 (at 589 nm, least principal value).", "Measured on RbNb(BO3)2 (phase not stated): refractive index 1.802 (at 589 nm, greatest principal value)."], "ground_state": {"method": "r²SCAN", "program": "dft", "energy_above_hull_meV_per_atom": 0, "magnetic_order": "none"}, "run_times": {"this_property": ["r²SCAN DFPT Raman tensors and χ⁽²⁾ with their ground state (20 atoms, 24 k-points, 96-point k-mesh for the density and further k-points of its own for the field's response): 1.8 min on 16 vCPUs (AMD EPYC)."]}}